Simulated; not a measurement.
{"series": "ZrO2 with 1 X on cation sites and 1 V on cation sites, in a cell of 32 formula units, stress-free", "what_changes": "the element X", "about": "These values are gathered from the members' own records, and the series may have further members that aren't given here. A pair of members is compared in the methods that have both. The methods disagree on it if two put it in opposite orders, each by more than any stated margin, and it's otherwise too close to tell if one is within that margin. Signs are counted likewise. A percentage is null where the mean size is within the margin. Agreement between methods doesn't show that they're right.", "quantities": [{"quantity": "the monoclinic (P2₁/c) phase's energy over the polar phase's, in meV per formula unit", "methods_and_checks": ["DFT, from structures that the learned potential PET-MAD proposed. Each semilocal functional has its own relaxations, and any other method is a single point on those of r²SCAN+rVV10. The nearest checks against measurements follow, for r²SCAN+rVV10. The tetragonal phase's energy over the monoclinic's at 0 K, against the heats of that change in hot HfO2 and ZrO2: 28% too high on 2 values (mark 30%); the change is 98% off. This missed our marks. Whether the dopants with which one lab found a high remanent polarisation (Y, La, Sr, Ba, Nd, Sm and Er) favour polar over monoclinic HfO2, at 6.25%, more than those with a low one (Al, Ga, In, Mg, Co and Ni): 42 of 42 pairs go the right way. This met our marks. The order within either group wasn't tested. Which way HfO2's phases move with more Y, Sr, Ba, Mg or Ce, against experiment: 5 of 6 go the right way. This met our marks. The wrong one is Mg's."], "members": [{"member": "Al", "r²SCAN+rVV10": -33.7, "r²SCAN": -48.2, "PBEsol": -51.0, "LDA": -39.8, "HSE06": -61.3}, {"member": "Ga", "r²SCAN+rVV10": -30.0, "r²SCAN": -44.6, "PBEsol": -47.4, "LDA": -36.3, "HSE06": -57.4}, {"member": "Sc", "r²SCAN+rVV10": -30.2, "r²SCAN": -45.6, "PBEsol": -48.8, "LDA": -38.0, "HSE06": -57.7}, {"member": "Y", "r²SCAN": -41.0, "PBEsol": -44.8, "LDA": -34.1, "HSE06": -52.3}, {"member": "La", "r²SCAN+rVV10": -18.6, "r²SCAN": -34.1, "PBEsol": -37.9, "LDA": -27.8, "HSE06": -48.0}]}, {"quantity": "the tetragonal (P4₂/nmc) phase's energy over the polar phase's, in meV per formula unit", "methods_and_checks": ["DFT, from structures that the learned potential PET-MAD proposed. Each semilocal functional has its own relaxations, and any other method is a single point on those of r²SCAN+rVV10. The nearest checks against measurements follow, for r²SCAN+rVV10. The tetragonal phase's energy over the monoclinic's at 0 K, against the heats of that change in hot HfO2 and ZrO2: 28% too high on 2 values (mark 30%); the change is 98% off. This missed our marks. Whether the dopants with which one lab found a high remanent polarisation (Y, La, Sr, Ba, Nd, Sm and Er) favour polar over monoclinic HfO2, at 6.25%, more than those with a low one (Al, Ga, In, Mg, Co and Ni): 42 of 42 pairs go the right way. This met our marks. The order within either group wasn't tested. Which way HfO2's phases move with more Y, Sr, Ba, Mg or Ce, against experiment: 5 of 6 go the right way. This met our marks. The wrong one is Mg's."], "members": [{"member": "Al", "r²SCAN+rVV10": -8.5, "r²SCAN": -4.3, "PBEsol": -5.0, "LDA": -20.0, "HSE06": -3.8}, {"member": "Ga", "r²SCAN+rVV10": -9.2, "r²SCAN": -4.6, "PBEsol": -6.5, "LDA": -22.0, "HSE06": -4.3}, {"member": "Sc", "r²SCAN+rVV10": 1.5, "r²SCAN": 5.9, "PBEsol": 3.2, "LDA": -12.6, "HSE06": 5.2}, {"member": "Y", "r²SCAN+rVV10": -6.4, "r²SCAN": -1.4, "PBEsol": -4.3, "LDA": -22.1, "HSE06": -1.8}, {"member": "La", "r²SCAN+rVV10": -9.3, "r²SCAN": -4.5, "PBEsol": -7.6, "LDA": -23.5, "HSE06": -4.7}], "agreement": {"margin": 2.0, "all methods": {"on_each_member's_sign": {"agree": 3, "disagree": 1, "too_close_to_tell": 1}, "on_each_pair's_order": {"agree": 4, "disagree": 1, "too_close_to_tell": 5}}, "r²SCAN against r²SCAN+rVV10": {"on_each_member's_sign": {"agree": 3, "disagree": 0, "too_close_to_tell": 2}, "on_each_pair's_order": {"agree": 7, "disagree": 0, "too_close_to_tell": 3}, "mean_difference": 4.6, "mean_absolute_difference_as_percent_of_the_mean_size": 65.9, "mean_absolute_difference_in_changes_between_members_as_percent_of_their_mean_size": 8.2}, "PBEsol against r²SCAN+rVV10": {"on_each_member's_sign": {"agree": 4, "disagree": 0, "too_close_to_tell": 1}, "on_each_pair's_order": {"agree": 6, "disagree": 0, "too_close_to_tell": 4}, "mean_difference": 2.34, "mean_absolute_difference_as_percent_of_the_mean_size": 33.5, "mean_absolute_difference_in_changes_between_members_as_percent_of_their_mean_size": 18.9}, "LDA against r²SCAN+rVV10": {"on_each_member's_sign": {"agree": 4, "disagree": 0, "too_close_to_tell": 1}, "on_each_pair's_order": {"agree": 4, "disagree": 1, "too_close_to_tell": 5}, "mean_difference": -13.7, "mean_absolute_difference_as_percent_of_the_mean_size": 195.7, "mean_absolute_difference_in_changes_between_members_as_percent_of_their_mean_size": 40.2}, "HSE06 against r²SCAN+rVV10": {"on_each_member's_sign": {"agree": 3, "disagree": 0, "too_close_to_tell": 2}, "on_each_pair's_order": {"agree": 6, "disagree": 0, "too_close_to_tell": 4}, "mean_difference": 4.5, "mean_absolute_difference_as_percent_of_the_mean_size": 64.5, "mean_absolute_difference_in_changes_between_members_as_percent_of_their_mean_size": 10.2}}}, {"quantity": "the polar phase's gap, in eV", "methods_and_checks": ["DFT, from structures that the learned potential PET-MAD proposed. Each semilocal functional has its own relaxations, and any other method is a single point on those of r²SCAN+rVV10. The gap counts a defect's level. The nearest checks against measurements follow. The HSE06 gap, against a film of Hf0.5Zr0.5O2: 6% too high on 1 value (mark 10%). This met our marks."], "members": [{"member": "Al", "r²SCAN+rVV10": 2.04, "r²SCAN": 2.13, "PBEsol": 1.76, "LDA": 1.69, "HSE06": 3.2}, {"member": "Ga", "r²SCAN+rVV10": 2.07, "r²SCAN": 2.15, "PBEsol": 1.78, "LDA": 1.72, "HSE06": 3.23}, {"member": "Sc", "r²SCAN+rVV10": 2.03, "r²SCAN": 2.11, "PBEsol": 1.74, "LDA": 1.68, "HSE06": 3.19}, {"member": "Y", "r²SCAN+rVV10": 2.05, "r²SCAN": 2.13, "PBEsol": 1.76, "LDA": 1.69, "HSE06": 3.21}, {"member": "La", "r²SCAN+rVV10": 2.06, "r²SCAN": 2.16, "PBEsol": 1.77, "LDA": 1.66, "HSE06": 3.23}], "agreement": {"margin": 0.03, "all methods": {"on_each_member's_sign": {"agree": 5, "disagree": 0}, "on_each_pair's_order": {"agree": 1, "disagree": 0, "too_close_to_tell": 9}}, "r²SCAN against r²SCAN+rVV10": {"on_each_member's_sign": {"agree": 5, "disagree": 0}, "on_each_pair's_order": {"agree": 1, "disagree": 0, "too_close_to_tell": 9}, "mean_difference": 0.086, "mean_absolute_difference_as_percent_of_the_mean_size": 4.2, "mean_absolute_difference_in_changes_between_members_as_percent_of_their_mean_size": null}, "PBEsol against r²SCAN+rVV10": {"on_each_member's_sign": {"agree": 5, "disagree": 0}, "on_each_pair's_order": {"agree": 1, "disagree": 0, "too_close_to_tell": 9}, "mean_difference": -0.288, "mean_absolute_difference_as_percent_of_the_mean_size": 14.0, "mean_absolute_difference_in_changes_between_members_as_percent_of_their_mean_size": null}, "LDA against r²SCAN+rVV10": {"on_each_member's_sign": {"agree": 5, "disagree": 0}, "on_each_pair's_order": {"agree": 1, "disagree": 0, "too_close_to_tell": 9}, "mean_difference": -0.362, "mean_absolute_difference_as_percent_of_the_mean_size": 17.7, "mean_absolute_difference_in_changes_between_members_as_percent_of_their_mean_size": null}, "HSE06 against r²SCAN+rVV10": {"on_each_member's_sign": {"agree": 5, "disagree": 0}, "on_each_pair's_order": {"agree": 1, "disagree": 0, "too_close_to_tell": 9}, "mean_difference": 1.16, "mean_absolute_difference_as_percent_of_the_mean_size": 56.7, "mean_absolute_difference_in_changes_between_members_as_percent_of_their_mean_size": null}}}, {"quantity": "the barrier to uniform reversal by the tetragonal structure, in meV per formula unit", "methods_and_checks": ["DFT, from structures that the learned potential PET-MAD proposed. Each semilocal functional has its own relaxations, and any other method is a single point on those of r²SCAN+rVV10. A barrier is its top over the starting state, so it leaves out the larger climb from any lower structure on the way. Barriers have no measured values. The nearest checks against measurements follow, for r²SCAN+rVV10. The steepest slope of a uniform reversal's energy against its polarisation, on the route where it's least, against the coercive fields along c of (111) HfO2 films with Ce, Y or Zr: 7.7 times as large on 5 values (mark 50%). This missed our marks. Films switch by nuclei and moving walls."], "members": [{"member": "Al", "r²SCAN+rVV10": 20.5, "r²SCAN": 18.6, "PBEsol": 22.2, "LDA": 23.5, "HSE06": 18.1}, {"member": "Ga", "r²SCAN+rVV10": 18.6, "r²SCAN": 17.0, "PBEsol": 20.1, "LDA": 21.2, "HSE06": 16.6}, {"member": "Sc", "note": "Its own record lists a doubt. The free path reaches the same state as the route by the tetragonal structure over a lower top whose rows are also in step, so that band's barrier may be only an upper bound. The rest of the free path needn't be uniform, though.", "r²SCAN": 24.3, "PBEsol": 27.2, "LDA": 27.4, "HSE06": 23.8}, {"member": "Y", "note": "Its own record lists a doubt. In LDA the band by the tetragonal structure settled on another way than in r²SCAN+rVV10, so its top (27.6 meV per formula unit) isn't counted as this route's barrier.", "r²SCAN+rVV10": 22.6, "r²SCAN": 21.4, "PBEsol": 23.8, "HSE06": 21.0}, {"member": "La", "r²SCAN+rVV10": 19.9, "r²SCAN": 19.0, "PBEsol": 20.8, "LDA": 20.5, "HSE06": 18.8}]}, {"quantity": "the barrier to uniform reversal across the cation planes, in meV per formula unit", "methods_and_checks": ["DFT, from structures that the learned potential PET-MAD proposed. Each semilocal functional has its own relaxations, and any other method is a single point on those of r²SCAN+rVV10. A barrier is its top over the starting state, so it leaves out the larger climb from any lower structure on the way. Barriers have no measured values. The nearest checks against measurements follow, for r²SCAN+rVV10. The steepest slope of a uniform reversal's energy against its polarisation, on the route where it's least, against the coercive fields along c of (111) HfO2 films with Ce, Y or Zr: 7.7 times as large on 5 values (mark 50%). This missed our marks. Films switch by nuclei and moving walls."], "members": [{"member": "Al", "r²SCAN+rVV10": 125.1, "r²SCAN": 141.5, "PBEsol": 127.4, "LDA": 119.1, "HSE06": 163.0}, {"member": "Ga", "r²SCAN+rVV10": 124.5, "r²SCAN": 141.1, "PBEsol": 127.8, "LDA": 119.6, "HSE06": 163.1}, {"member": "Sc", "r²SCAN+rVV10": 124.9, "r²SCAN": 140.3, "PBEsol": 128.7, "LDA": 121.5, "HSE06": 162.2}, {"member": "Y", "r²SCAN+rVV10": 124.5, "r²SCAN": 140.1, "PBEsol": 127.7, "LDA": 120.4, "HSE06": 161.9}, {"member": "La", "r²SCAN+rVV10": 120.6, "r²SCAN": 136.2, "PBEsol": 123.2, "LDA": 115.9, "HSE06": 157.5}], "agreement": {"margin": 2.0, "all methods": {"on_each_member's_sign": {"agree": 5, "disagree": 0}, "on_each_pair's_order": {"agree": 4, "disagree": 0, "too_close_to_tell": 6}}, "r²SCAN against r²SCAN+rVV10": {"on_each_member's_sign": {"agree": 5, "disagree": 0}, "on_each_pair's_order": {"agree": 4, "disagree": 0, "too_close_to_tell": 6}, "mean_difference": 15.9, "mean_absolute_difference_as_percent_of_the_mean_size": 12.8, "mean_absolute_difference_in_changes_between_members_as_percent_of_their_mean_size": null}, "PBEsol against r²SCAN+rVV10": {"on_each_member's_sign": {"agree": 5, "disagree": 0}, "on_each_pair's_order": {"agree": 4, "disagree": 0, "too_close_to_tell": 6}, "mean_difference": 3.04, "mean_absolute_difference_as_percent_of_the_mean_size": 2.5, "mean_absolute_difference_in_changes_between_members_as_percent_of_their_mean_size": null}, "LDA against r²SCAN+rVV10": {"on_each_member's_sign": {"agree": 5, "disagree": 0}, "on_each_pair's_order": {"agree": 4, "disagree": 0, "too_close_to_tell": 6}, "mean_difference": -4.62, "mean_absolute_difference_as_percent_of_the_mean_size": 3.7, "mean_absolute_difference_in_changes_between_members_as_percent_of_their_mean_size": null}, "HSE06 against r²SCAN+rVV10": {"on_each_member's_sign": {"agree": 5, "disagree": 0}, "on_each_pair's_order": {"agree": 4, "disagree": 0, "too_close_to_tell": 6}, "mean_difference": 37.6, "mean_absolute_difference_as_percent_of_the_mean_size": 30.4, "mean_absolute_difference_in_changes_between_members_as_percent_of_their_mean_size": null}}}, {"quantity": "the barrier on the lowest free path found, in meV per formula unit", "methods_and_checks": ["DFT, from structures that the learned potential PET-MAD proposed. Each semilocal functional has its own relaxations, and any other method is a single point on those of r²SCAN+rVV10. A barrier is its top over the starting state, so it leaves out the larger climb from any lower structure on the way. On a free path the rows of atoms needn't reverse in step, so its barrier depends on the cell's size. The main method is r²SCAN+rVV10. The other methods have only the saddle that is highest in the main one. Barriers have no measured values. The nearest checks against measurements follow, for r²SCAN+rVV10. The steepest slope of a uniform reversal's energy against its polarisation, on the route where it's least, against the coercive fields along c of (111) HfO2 films with Ce, Y or Zr: 7.7 times as large on 5 values (mark 50%). This missed our marks. Films switch by nuclei and moving walls."], "members": [{"member": "Al", "r²SCAN+rVV10": 8.5, "r²SCAN": 7.6, "PBEsol": 11.2, "LDA": 9.3, "HSE06": 7.5}, {"member": "Ga", "r²SCAN+rVV10": 9.2, "r²SCAN": 8.7, "PBEsol": 11.1, "LDA": 8.8, "HSE06": 8.5}, {"member": "Sc", "note": "Its rows are in step at its top.", "r²SCAN+rVV10": 22.7, "r²SCAN": 21.7, "PBEsol": 22.8, "LDA": 20.7, "HSE06": 20.5}, {"member": "Y", "r²SCAN+rVV10": 17.0, "r²SCAN": 16.7, "PBEsol": 17.4, "LDA": 15.3, "HSE06": 15.7}, {"member": "La", "r²SCAN+rVV10": 12.8, "r²SCAN": 12.9, "PBEsol": 13.2, "LDA": 10.9, "HSE06": 12.5}], "agreement": {"margin": 2.0, "all methods": {"on_each_member's_sign": {"agree": 5, "disagree": 0}, "on_each_pair's_order": {"agree": 8, "disagree": 0, "too_close_to_tell": 2}}, "r²SCAN against r²SCAN+rVV10": {"on_each_member's_sign": {"agree": 5, "disagree": 0}, "on_each_pair's_order": {"agree": 9, "disagree": 0, "too_close_to_tell": 1}, "mean_difference": -0.52, "mean_absolute_difference_as_percent_of_the_mean_size": 4.0, "mean_absolute_difference_in_changes_between_members_as_percent_of_their_mean_size": 7.7}, "PBEsol against r²SCAN+rVV10": {"on_each_member's_sign": {"agree": 5, "disagree": 0}, "on_each_pair's_order": {"agree": 8, "disagree": 0, "too_close_to_tell": 2}, "mean_difference": 1.1, "mean_absolute_difference_as_percent_of_the_mean_size": 7.8, "mean_absolute_difference_in_changes_between_members_as_percent_of_their_mean_size": 18.5}, "LDA against r²SCAN+rVV10": {"on_each_member's_sign": {"agree": 5, "disagree": 0}, "on_each_pair's_order": {"agree": 8, "disagree": 0, "too_close_to_tell": 2}, "mean_difference": -1.04, "mean_absolute_difference_as_percent_of_the_mean_size": 9.7, "mean_absolute_difference_in_changes_between_members_as_percent_of_their_mean_size": 19.6}, "HSE06 against r²SCAN+rVV10": {"on_each_member's_sign": {"agree": 5, "disagree": 0}, "on_each_pair's_order": {"agree": 9, "disagree": 0, "too_close_to_tell": 1}, "mean_difference": -1.1, "mean_absolute_difference_as_percent_of_the_mean_size": 7.8, "mean_absolute_difference_in_changes_between_members_as_percent_of_their_mean_size": 12.2}}}, {"quantity": "the polarisation that reverses by the tetragonal structure, in μC/cm²", "methods_and_checks": ["DFT, from structures that the learned potential PET-MAD proposed. Each semilocal functional has its own relaxations, and any other method is a single point on those of r²SCAN+rVV10. The nearest checks against measurements follow, for r²SCAN+rVV10. The polarisation by the tetragonal route, against spontaneous ones inferred from Y-doped HfO2 films: 12% off on 3 values (mark 20%). This met our marks. That polarisation, against √3 times the remanent one of (111) HfO2 films with Ce, Y or Zr: 2.1 times as large on 5 values (mark 20%); the changes are 46% off; 2 of 2 go the right way. This missed our marks. A remanent value counts only the part of a film that is polar and switches."], "members": [{"member": "Al", "r²SCAN+rVV10": 46.0, "r²SCAN": 43.1, "PBEsol": 47.6, "LDA": 50.6}, {"member": "Ga", "r²SCAN+rVV10": 46.1, "r²SCAN": 43.2, "PBEsol": 47.6, "LDA": 50.6}, {"member": "Sc", "r²SCAN+rVV10": 48.9, "r²SCAN": 46.3, "PBEsol": 50.0, "LDA": 52.8}, {"member": "Y", "r²SCAN+rVV10": 48.2, "r²SCAN": 45.6, "PBEsol": 49.4, "LDA": 52.2}, {"member": "La", "r²SCAN+rVV10": 47.3, "r²SCAN": 44.5, "PBEsol": 48.3, "LDA": 51.4}], "agreement": {"margin": 0.3, "all methods": {"on_each_member's_sign": {"agree": 5, "disagree": 0}, "on_each_pair's_order": {"agree": 9, "disagree": 0, "too_close_to_tell": 1}}, "r²SCAN against r²SCAN+rVV10": {"on_each_member's_sign": {"agree": 5, "disagree": 0}, "on_each_pair's_order": {"agree": 9, "disagree": 0, "too_close_to_tell": 1}, "mean_difference": -2.76, "mean_absolute_difference_as_percent_of_the_mean_size": 5.8, "mean_absolute_difference_in_changes_between_members_as_percent_of_their_mean_size": 11.4}, "PBEsol against r²SCAN+rVV10": {"on_each_member's_sign": {"agree": 5, "disagree": 0}, "on_each_pair's_order": {"agree": 9, "disagree": 0, "too_close_to_tell": 1}, "mean_difference": 1.28, "mean_absolute_difference_as_percent_of_the_mean_size": 2.7, "mean_absolute_difference_in_changes_between_members_as_percent_of_their_mean_size": 20.3}, "LDA against r²SCAN+rVV10": {"on_each_member's_sign": {"agree": 5, "disagree": 0}, "on_each_pair's_order": {"agree": 9, "disagree": 0, "too_close_to_tell": 1}, "mean_difference": 4.22, "mean_absolute_difference_as_percent_of_the_mean_size": 8.9, "mean_absolute_difference_in_changes_between_members_as_percent_of_their_mean_size": 24.1}}}, {"quantity": "the polarisation that reverses across the cation planes, in μC/cm²", "methods_and_checks": ["DFT, from structures that the learned potential PET-MAD proposed. Each semilocal functional has its own relaxations, and any other method is a single point on those of r²SCAN+rVV10. The nearest checks against measurements follow, for r²SCAN+rVV10. The polarisation by the tetragonal route, against spontaneous ones inferred from Y-doped HfO2 films: 12% off on 3 values (mark 20%). This met our marks. That polarisation, against √3 times the remanent one of (111) HfO2 films with Ce, Y or Zr: 2.1 times as large on 5 values (mark 20%); the changes are 46% off; 2 of 2 go the right way. This missed our marks. A remanent value counts only the part of a film that is polar and switches."], "members": [{"member": "Al", "r²SCAN+rVV10": 74.9, "r²SCAN": 77.0, "PBEsol": 73.9, "LDA": 73.0}, {"member": "Ga", "r²SCAN+rVV10": 74.2, "r²SCAN": 76.3, "PBEsol": 73.3, "LDA": 72.4}, {"member": "Sc", "r²SCAN+rVV10": 71.2, "r²SCAN": 73.1, "PBEsol": 70.6, "LDA": 69.9}, {"member": "Y", "r²SCAN+rVV10": 71.2, "r²SCAN": 73.0, "PBEsol": 70.6, "LDA": 69.8}, {"member": "La", "r²SCAN+rVV10": 71.7, "r²SCAN": 73.7, "PBEsol": 71.3, "LDA": 70.2}], "agreement": {"margin": 0.3, "all methods": {"on_each_member's_sign": {"agree": 5, "disagree": 0}, "on_each_pair's_order": {"agree": 8, "disagree": 0, "too_close_to_tell": 2}}, "r²SCAN against r²SCAN+rVV10": {"on_each_member's_sign": {"agree": 5, "disagree": 0}, "on_each_pair's_order": {"agree": 9, "disagree": 0, "too_close_to_tell": 1}, "mean_difference": 1.98, "mean_absolute_difference_as_percent_of_the_mean_size": 2.7, "mean_absolute_difference_in_changes_between_members_as_percent_of_their_mean_size": 7.7}, "PBEsol against r²SCAN+rVV10": {"on_each_member's_sign": {"agree": 5, "disagree": 0}, "on_each_pair's_order": {"agree": 9, "disagree": 0, "too_close_to_tell": 1}, "mean_difference": -0.7, "mean_absolute_difference_as_percent_of_the_mean_size": 1.0, "mean_absolute_difference_in_changes_between_members_as_percent_of_their_mean_size": 14.4}, "LDA against r²SCAN+rVV10": {"on_each_member's_sign": {"agree": 5, "disagree": 0}, "on_each_pair's_order": {"agree": 8, "disagree": 0, "too_close_to_tell": 2}, "mean_difference": -1.58, "mean_absolute_difference_as_percent_of_the_mean_size": 2.2, "mean_absolute_difference_in_changes_between_members_as_percent_of_their_mean_size": 15.4}}}]}